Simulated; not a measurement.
{"formula": "BaSrCoF6", "space_group": "P-31c", "property": "orbital make-up of the electronic states", "method": {"name": "r²SCAN+U (U = 2.3 eV on Co), with Löwdin's projections of the states", "program": "our DFT code", "known_error": "In our tests on eleven compounds of Cr to Ni, VASP's U, which acts on other orbitals than our DFT code's, gave the d states 1 to 9 points more of the valence edge, in one made the lowest empty state another band's, and moved the d states' centre up by up to 0.4 eV and the anion's p down by up to 0.6 in the five where those were compared, while another choice of orbitals often changes a share by 10 to 60% of itself."}, "notes": ["Our DFT code projects the states on free atoms' orbitals, made orthogonal by Löwdin's method, and our own script averages over energy, so counts and shares are approximate.", "A shell's centre is the mean energy of the middle 80% of its filled states, over all its element's atoms, and its marks are the means around their 10% and 90% points. Its count includes its share of the bonds, so a formally empty shell has one too.", "What a shell has below the lowest energy that is counted, as in the 2s bands of N, O and F, is left out, so its count can be short.", "Energies are from the valence-band top, and states are counted down to −12 eV, or −17 for Ba 5p. A shell may have gaps between its marks, so its centre is a mean and needn't be a level. Weight in a distant band can pull a mark far out, and the centre too.", "The U lowers the filled states of the shell that it acts on and raises the empty ones, so these figures depend on its size.", "The shares of the highest filled and the lowest empty state are means over any states that are degenerate with them. Those within 0.3 eV can differ, since a flatter band nearby can outweigh that state.", "The rest of the states lies in shells that aren't named, such as most elements' outer s, or in no orbital, as between the atoms. Most metals' empty p shells aren't projected on, so their neighbours' counts and shares take in part of that weight.", "The empty d shells of Ba and Sr are projected on for the shares, and not for the counts.", "The d shells of Ba and Sr are wide enough to take in part of the neighbours' states, so their weight in the filled states can be too high.", "These states are calculated without spin–orbit coupling, which would split Ba 5p.", "The remaining notes are on the crystal's structure and ground state.", "In our tests on five chlorides and bromides, the gap in r²SCAN with a U was up to 1.5 eV too narrow. We have tested no fluoride, whose gap may be several eV too narrow.", "r²SCAN+U can choose the wrong magnetic order, or give one to a crystal that really has none."], "caution": "The crystal's structure or ground state is in some doubt; see the notes after the results.", "values": {"filled_shells": {"Ba 5p": {"electrons_per_atom": 5.9, "centre_eV": -10.8, "lower_mark_eV": -10.8, "upper_mark_eV": -9.7}, "Co 3d": {"electrons_per_atom": 7.1, "centre_eV": -2.07, "lower_mark_eV": -5.0, "upper_mark_eV": 0.0}, "F 2p": {"electrons_per_atom": 5.8, "centre_eV": -3.41, "lower_mark_eV": -4.6, "upper_mark_eV": -2.4}}, "shares_within_0.3_eV_of_the_valence_band_top_percent": {"Co 3d": 87, "F 2p": 12}, "shares_within_0.3_eV_of_the_conduction_band_bottom_percent": {"Co 3d": 96, "F 2p": 3, "the rest": 1}, "shares_of_the_highest_filled_state_percent": {"Co 3d": 86, "F 2p": 13}, "shares_of_the_lowest_empty_state_percent": {"Co 3d": 96, "F 2p": 2, "Ba 5d": 1, "the rest": 1}, "other_spins_edge_below_the_valence_band_top_eV": 0.87, "other_spins_edge_above_the_conduction_band_bottom_eV": 0.35, "top_and_bottom_have_opposite_spins": false}, "structure": {"cell": {"a": 5.927, "c": 10.656}, "sites": [["Ba", "2b", 0, 0, 0], ["Sr", "2c", "1/3", "2/3", 0.25], ["Co", "2d", "2/3", "1/3", 0.25], ["F", "12i", 0.0438, 0.3782, 0.6429]], "relaxed_in": "r²SCAN+U (U = 2.3 eV on Co)", "starting_structure": "a calculated one from the Alexandria database"}, "ground_state": {"method": "r²SCAN+U", "program": "our DFT code", "energy_above_hull_meV_per_atom": 108, "magnetic_order": "ferromagnetic", "kind_of_order_is_decided_in_this_method": false}, "notes_on_the_results": {"notes": ["The highest energy at which Ba 5p holds most of the states is −10.73 eV, and the next band begins 5.45 eV above that.", "The remaining notes are on the crystal's structure and ground state.", "The magnetic order is undecided, since the lowest states are too close to rank with confidence.", "The electrons with a U may settle in several states, and this is the lowest that a search found in this cell."]}, "run_times": {"this_property": ["Our DFT code, r²SCAN+U single point with density of states, 2 runs (18 atoms, 75 k-points, 726-point k-mesh for the density of states, spin-polarised): 37 to 41 s each on 16 vCPUs (AMD EPYC).", "Of these, the runs added for the analysis of the shells (methods run: r²SCAN+U) used 9.9 vCPU-minutes.", "Of these, the runs added for the analysis of the band edges (methods run: r²SCAN+U) used 11 vCPU-minutes.", "A calculation may also rest on runs that weren't added for it."]}}